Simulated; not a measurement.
{"formula": "YRh3B2", "space_group": "P6/mmm", "property": "surface energy and work function", "of": {"face": "(0 0 0 1)", "termination": "half a plane of YB2, with 3 Rh at 1.56 Å beneath it as cut"}, "method": {"name": "r²SCAN on a slab", "program": "dft", "known_error": "In our r²SCAN tests, work functions were 0.2 eV too low on average and up to 0.7 (37 faces of 16 crystals), and five elements' mean surface energies within 21% of measurement; compounds' are untested."}, "notes": ["The surface stress is rough: in our test on one face of a metal, it went from 0.8 to 1.9 N/m with the mesh and the thickness.", "The cut leaves half of one plane on each side, and a face that ends in a whole plane can have very different values.", "The slab is bare and stoichiometric. A learned potential (PET-OMat) chose its cut and starting positions, from which r²SCAN relaxed it. A reconstruction may have been missed, and no other thickness was tried."], "values": {"surface_energy_J_per_m2": 2.26, "work_function_eV": 3.14, "tensile_surface_stress_averaged_over_directions_N_per_m": -2.3, "outer_atoms_move_out_from_slab_middle_A": {"Y": -0.04, "B": -0.37}}, "structure": {"cell": {"a": 5.394, "c": 3.114}, "sites": [["Y", "1a", 0, 0, 0], ["Rh", "3g", 0.5, 0, 0.5], ["B", "2c", "1/3", "2/3", 0]], "relaxed_in": "r²SCAN", "starting_structure": "a calculated one from the Materials Project", "slab": {"atoms": 60, "thickness_A": 15.6, "surface_cell": {"a": 5.39, "b": 9.34, "gamma": 90.0}}}, "ground_state": {"method": "r²SCAN", "program": "dft", "energy_above_hull_meV_per_atom": 2, "magnetic_order": "none"}, "notes_on_the_results": {"notes": ["The cut breaks 23.8 Rh–B (2.20 Å), 23.8 Y–Rh (3.11 Å), 11.9 Rh–Rh (3.11 Å), 7.9 Y–B (3.11 Å) and 4.0 Y–Y (3.11 Å) bonds per nm², for the two new faces together.", "Another cut of this face gives 2.18 J/m², as the mean of its two sides.", "Another cut of this face gives 2.2 J/m², as the mean of its two sides."]}, "run_times": {"this_property": ["The learned potential PET-OMat, first guess at the structure, which DFT may not use (6 atoms): 9 s on 4 vCPUs (AMD EPYC).", "The learned potential PET-OMat, screening and relaxations of candidate slabs, 3 runs (at most 112 atoms): from 41 s (1 face) to 4.0 min (11 faces) on 16 vCPUs (AMD EPYC), summing to 6.1 min.", "r²SCAN relaxation in a fixed cell, 6 runs (cell with vacuum): from 13 s (18 atoms, 84 k-points, 4 steps) to 92 s (36 atoms, 36 k-points, 6 steps) on 16 vCPUs, summing to 5.6 min.", "r²SCAN single point, 8 runs: from 12 s (12 atoms, 1,386 k-points) to 86 s (60 atoms, 66 k-points, cell with vacuum) on 16 vCPUs (AMD EPYC), summing to 6.3 min.", "r²SCAN single point, 2 runs (6 atoms): 41 s (2,592 k-points) and 43 s (2,772 k-points) on 4 vCPUs (Intel Xeon).", "Together these used 4.9 vCPU-hours.", "These runs were for 6 cuts of its faces together."]}}